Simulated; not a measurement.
{"formula": "Pd3Te4", "space_group": "Fd-3m", "property": "phonon-limited electrical resistivity", "method": {"name": "Harmonic phonons and their coupling to the electrons by linear response in r²SCAN, without spin–orbit coupling, and then the Boltzmann equation, whose result our own script scales to the converged plasma energy", "program": "dft", "known_error": "In our tests it gave 0.35 to 1.6 times the measured resistivities of 37 compounds, and typically 0.85 times."}, "notes": ["The mesh of phonons stands for a supercell 11 Å wide. The electrons' smearing of 0.4 eV, with which the phonons were calculated, can hide a weak charge-density wave. For the sums over the Fermi surface, the phonons and their coupling were interpolated onto a much denser mesh.", "The wire is a square one along an edge of the cubic cell, whose walls scatter every electron diffusely. Wires in other directions may differ: in our two tests on cubic metals, they gave up to 7% more in NiAl, and about twice as much in ReO₃.", "Spin fluctuations are left out, and if they are strong here they would add to the resistivity.", "In our tests on 20 superconductors, λ in r²SCAN was typically 1.5 times the value inferred from experiment."], "caution": "Some of these results are doubtful; see the notes after them.", "values": {"resistivity_300K_microohm_cm": 40, "resistivity_rise_300K_percent_per_K": 0.35, "resistivity_77K_microohm_cm": 7.9, "resistivity_of_8nm_wire_along_best_of_three_axes_300K_microohm_cm": 57, "current_weighted_mean_free_path_300K_nm": 5.1, "drude_lifetime_300K_fs": 9.2, "electronic_thermal_conductivity_by_wiedemann_franz_300K_W_per_m_K": 18, "plasma_energy_eV": 3.6, "root_mean_square_fermi_speed_1e6_m_per_s": 0.46, "states_of_both_spins_at_fermi_level_per_eV_per_atom": 0.6, "electron_phonon_coupling_lambda": 0.45, "transport_electron_phonon_coupling": 0.45, "phonon_energy_below_which_half_of_the_transport_coupling_lies_meV": 11, "phonon_energy_below_which_half_of_the_resistivity_at_77K_lies_meV": 9.3}, "structure": {"origin_choice": 2, "cell": {"a": 11.192}, "sites": [["Pd", "8a", 0.125, 0.125, 0.125], ["Pd", "16d", 0.5, 0.5, 0.5], ["Te", "32e", 0.2594, 0.2594, 0.2594]], "relaxed_in": "r²SCAN+rVV10", "starting_structure": "a calculated one from the Alexandria database"}, "ground_state": {"method": "r²SCAN+rVV10", "program": "dft", "energy_above_hull_meV_per_atom": 41, "magnetic_order": "none"}, "notes_on_the_results": {"notes": ["The values aren't for the structure given, but for the one to which it relaxes again in r²SCAN without dispersion forces, where its volume is 1.6% larger.", "In μΩ cm, the resistivity is 1207 times the transport coupling, λ_tr, over the square of the plasma energy in eV, times 0.98 for how fully 300 K excites the phonons, and times 1.01 for the rest: the current favours the states that scatter least, and the bands change within kT of the Fermi level. The rise with temperature and the value at 77 K are by Ziman's formula, which at 77 K lay 10 to 80% above the full Boltzmann equation in our tests.", "The mean free path isn't scaled to the converged plasma energy, and its convergence with the mesh for the Fermi surface wasn't checked. With an eighth of the points on the mesh for the Fermi surface, the resistivity comes out within 1%, and the wire's differs by under 1%. The full mesh's density of states is within 3% of the converged one. The phonons' own mesh wasn't refined. At q = (0.5, 0.5, 0.5) in the reciprocal axes of the cell that is given, where a distortion would double the primitive cell, the phonons are merely interpolated, so an instability there could be missed.", "The remaining notes are on the crystal's structure and ground state.", "Another structure of this formula, one built by analogy with a form of Ni₃Te₄, in space group C2/m, lies 29 meV per atom below the crystal."]}, "run_times": {"this_property": ["r²SCAN single point, 2 runs (14 atoms): 6 s (3×3×3 k-mesh) and 33 s (7×7×7 k-mesh) on 4 vCPUs (Intel Xeon).", "r²SCAN relaxation (14 atoms, 5×5×5 k-mesh, 4 steps): 6 s on 16 vCPUs (Intel Xeon).", "r²SCAN DFPT electron–phonon coupling with its ground state, Boltzmann resistivity and Eliashberg equations (14 atoms, 108 k-points, 4-point q-mesh, 2,048-point fine k- and q-mesh): 26 min on 60 vCPUs (Intel Xeon).", "Together these used 26 vCPU-hours."]}}